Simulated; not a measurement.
{"formula": "KH2PO4", "space_group": "Fdd2", "property": "elastic stiffness", "method": {"name": "r²SCAN, from the stresses under strains of about 1% with the atoms relaxed, at 0 K", "program": "dft", "known_error": "In our tests of r²SCAN on semiconductors and insulators without moments, the bulk modulus was typically 6% from the measured one (167 crystals), and the shear modulus 4%, mostly too high (57)."}, "notes": ["The constants are the independent ones, in Voigt's notation, with x along a and y in the plane of a and b.", "The first three moduli are a polycrystal's, as Hill's means of Reuss's and Voigt's bounds, and they give the sound speeds and the Debye temperature. The hydrostatic bulk modulus is a single crystal's, in the limit of zero pressure. The minimum conductivity is Cahill's estimate of what vibrations alone would carry in the same solid fully disordered, at high temperature, and isn't the crystal's.", "An elastically stable crystal can still have unstable vibrations.", "The remaining notes are on the crystal's structure and ground state.", "The gap in r²SCAN is typically 20 to 30% too narrow, by our tests."], "caution": "Some of these results are doubtful; see the notes after them.", "values": {"bulk_modulus_GPa": 28.8, "shear_modulus_GPa": 16.7, "young_modulus_GPa": 41.9, "poisson_ratio": 0.26, "elastically_stable": true, "elastic_constants_GPa": {"C11": 41.9, "C12": 28.8, "C13": 14.7, "C22": 42.8, "C23": 14.7, "C33": 58.0, "C44": 13.4, "C55": 12.7, "C66": 45.1}, "density_g_per_cm3": 2.33, "hydrostatic_bulk_modulus_GPa": 28.8, "bulk_modulus_bounds_GPa": [28.8, 28.8], "shear_modulus_bounds_GPa": [13.5, 19.9], "universal_anisotropy_index": 2.4, "bulk_over_shear_modulus": 1.73, "young_moduli_along_x_y_z_GPa": [22.1, 22.6, 51.9], "linear_compressibilities_along_x_y_z_per_TPa": [12.1, 11.3, 11.3], "longitudinal_sound_speed_km_per_s": 4.68, "transverse_sound_speed_km_per_s": 2.67, "mean_sound_speed_km_per_s": 2.97, "debye_temperature_K": 385, "minimum_lattice_thermal_conductivity_W_per_m_K": 1.1}, "measured": ["Measured on KH2PO4 (I-42d): Debye temperature 237 K (from elastic constants).", "Measured on KH2PO4 (I-42d): Poisson's ratio 0.23 (single crystal).", "Measured on KH2PO4 (tetragonal, I-42d): bulk modulus 26.7 GPa (single crystal, 293 K, Reuss value from single-crystal elastic constants).", "Measured on KH2PO4 (tetragonal, I-42d): bulk modulus 27 GPa (298 K, Reuss value from single-crystal elastic constants).", "Measured on KH2PO4 (tetragonal, I-42d): density 2.338 g/cm³ (single crystal).", "Measured on KH2PO4 (I-42d): density 2.34 g/cm³ (single crystal, at 273 or 293 K).", "Measured on KH2PO4 (I-42d): density 2.338 g/cm³ (298 K).", "Measured on KH2PO4 (I-42d): longitudinal speed of sound 5.5 km/s."], "structure": {"cell": {"a": 10.597, "b": 10.522, "c": 6.948}, "sites": [["K", "8a", 0, 0, 0], ["H", "16b", 0.0351, 0.184, 0.6171], ["P", "8a", 0, 0, 0.4805], ["O", "16b", 0.034, 0.3851, 0.1184], ["O", "16b", 0.1161, 0.0343, 0.3652]], "relaxed_in": "r²SCAN", "starting_structure": "a measured one from the Crystallography Open Database"}, "ground_state": {"method": "r²SCAN", "program": "dft", "energy_above_hull_meV_per_atom": 0, "magnetic_order": "none"}, "notes_on_the_results": {"notes": ["The crystal is so anisotropic that its polycrystal's shear modulus, and what follows from that, is only a rough guide."]}, "run_times": {"this_property": ["r²SCAN relaxation in a fixed cell for the elastic constants, 7 runs (16 atoms, 105 k-points): from 11 s (4 steps) to 34 s (6 steps) on 16 vCPUs, summing to 2.2 min."]}}